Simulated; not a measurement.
{"formula": "NbMnNi6", "space_group": "P4/mmm", "property": "optical response and colour of a metal", "method": {"name": "r²SCAN", "program": "dft", "known_error": "In our tests on 21 metals, its reflectance near 633 nm missed the measured one by 4 percentage points in the median, but by 19 to 28 in copper, TiN and AuAl₂, and in an earlier test by 38 in VN."}, "notes": ["The spectrum is that of independent particles, without local fields or spin–orbit coupling. The free electrons' damping isn't calculated, but taken as 0.1 eV. The transitions between bands are smeared by 0.1 eV, and their lifetimes, which would smooth peaks and dips, are left out.", "A reflectance is a flat surface's at normal incidence, and the colour is that of its mirror reflection in daylight. They and ε are means over polarisations. The film is free-standing and has that mean ε, and the sunlight is AM1.5G. The sphere is far smaller than the wavelength, and a value for a range is a mean over photon energy.", "These are the figures of the magnetic order that is given, and can change much with that order. The plasma energy and colour can be far off if the moments are false.", "The lowest plasmon is taken as the first energy at which ε₁ rises through zero with an ε₂ under 2, or under 5 if that zero is sharp. The strongest peak of energy loss can lie far higher. Over 8 eV ε₁ often grazes zero, so the plasmon can be many eV wide, and another zero could have counted. Its energy hasn't been tested against measurement.", "The remaining notes are on the crystal's structure and ground state.", "r²SCAN can give a metal moments that are too large, or that the real one lacks, and can choose the wrong order."], "values": {"unscreened_plasma_energy_of_free_electrons_eV": 3.16, "least_unscreened_plasma_energy_over_polarisations_eV": 2.52, "polarisation_of_plasmon_and_onset": "across c", "lowest_plasmon_eV": 12.7, "interband_onset_eV": null, "reflectance_percent": {"450 nm": 65, "550 nm": 64, "633 nm": 62, "650 nm": 62}, "permittivity_at_633_nm": {"ε1": 1.3, "ε2": 35}, "interband_ε2": {"0.5 eV": 25, "0.75 eV": 43, "1 eV": 53, "1.25 eV": 63, "1.5 eV": 48, "2 eV": 34, "3 eV": 21, "5 eV": 7.1}, "colour_CIELAB": {"L*": 84, "a*": -1, "b*": -1, "C*": 2}, "sunlight_absorbed_by_an_opaque_piece_percent": 36, "daylight_through_a_10_nm_film_percent": 11, "width_of_hyperbolic_range_eV": 0.0, "absorption_of_a_small_sphere_in_water_um2_per_um3": {"400 to 700 nm": 8.9, "700 to 1350 nm": 2.6}, "mean_interband_ε2_from_800_to_2500_nm": 49}, "structure": {"cell": {"a": 3.606, "c": 7.159}, "sites": [["Nb", "1a", 0, 0, 0], ["Mn", "1b", 0, 0, 0.5], ["Ni", "1c", 0.5, 0.5, 0], ["Ni", "1d", 0.5, 0.5, 0.5], ["Ni", "4i", 0, 0.5, 0.2521]], "relaxed_in": "r²SCAN", "starting_structure": "a guess, made by putting other elements into a known structure and scaling its cell"}, "ground_state": {"method": "r²SCAN", "program": "dft", "energy_above_hull_meV_per_atom": 16, "magnetic_order": "ferromagnetic"}, "notes_on_the_results": {"notes": ["The free electrons' plasma energy is 3.16 eV (3.4 across c and 2.5 along c). The plasmon is given for light polarised across c, where the crystal conducts best. That polarisation's ε₁ first rises through zero at 0.43 eV, but with an ε₂ of 34 that is too damped to count as a plasmon. The lowest zero that is sharp, or has little loss, is the plasmon at 12.70 eV.", "Up to 8 eV, the mean ε₂ of the transitions between bands has a local peak of 63 at 1.2 eV. For light polarised across c, the ε₂ of the transitions between bands is already over 1 at 0.3 eV, the lowest energy that is looked at, so no onset is given. A clear window, in which it stays under 1 just above the plasmon, is looked for only where the plasmon lies under 5 eV.", "At 633 nm, depending on the polarisation, it reflects 61% across c and 63% along c, a contrast of 3 points by the unrounded values.", "The absorption of a small sphere of it in water has no strong, clear peak between 0.5 and 5 eV, but rises to 71 μm² per μm³ by 5 eV. The sphere's plasmon needs ε₁ near −3.5 and a small ε₂.", "From 1.60 eV to 1.90 eV, ε₁ is negative for one polarisation and positive for another, and that is the widest of several such stretches. But to count as hyperbolic it has to be larger in size than ε₂ in both, and no such range is 0.05 eV wide. Within that stretch it comes nearest at 1.80 eV, where ε is −1.7 + 37i across c and 8.7 + 41i along c."]}, "run_times": {"this_property": ["r²SCAN single point with independent-particle optics (8 atoms, 968 k-points, 484-point k-mesh for the optics, 142 bands, k·p interpolation between the k-points, spin-polarised): 3.9 min on 4 vCPUs (Intel Xeon)."]}}